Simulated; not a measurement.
{"formula": "AgMnS2", "space_group": "Cm", "property": "relaxed structure and formation energy", "method": {"name": "r²SCAN", "program": "dft", "known_error": "On magnetic metals in our tests, it missed measured formation enthalpies by 0.08 eV per atom and volumes by 2% on average. Its competing phases and elements may have used any of our builds. Put on one zero, their energies agreed within 0.13 meV per atom in nine of ten, but about one magnetic run in fifty ended in another state."}, "notes": ["A learned potential took the relaxation's first steps, and DFT finished it. No distortion of lower symmetry was looked for, except any that an order of spins or orbitals brings, so the crystal may be unstable against one.", "The hull is built from a list of measured and predicted phases of these elements, in the same method. Most of those were relaxed by a learned potential and then loosely by DFT, which in a few left the potential's cell as it was.", "In our tests the cohesive energies of 22 transition metals missed by 0.4 eV per atom on average, and a compound carries its elements' errors in proportion.", "The states at the Fermi level are averaged over about 0.1 eV.", "A label such as S1 counts that element's sites, in the structure's order.", "The formation energy is relative to fcc Ag, antiferromagnetic δ-Mn (lower in r²SCAN than its usual form) and orthorhombic S₈.", "Without a U, r²SCAN can turn an insulating sulfide or selenide with moments into a metal, as r²SCAN did GaV₄S₈ in our tests, though most such metals had no gap in HSE06 either.", "r²SCAN can give a metal moments that are too large, or that the real one lacks, and can choose the wrong order."], "caution": "Some of these results are doubtful; see the notes after them.", "values": {"formation_energy_eV_per_atom": -0.597, "energy_above_hull_meV_per_atom": 27, "cohesive_energy_eV_per_atom": 3.6, "band_gap_eV": 0.0, "states_at_fermi_level_per_eV_per_atom": 0.26, "unenhanced_sommerfeld_coefficient_mJ_per_K2_per_mol_of_atoms": 0.62, "density_g_per_cm3": 5.04, "volume_Å3_per_atom": 18.7, "magnetic_order": "antiferromagnetic", "kind_of_order_is_decided_in_this_method": true, "net_moment_μB_per_formula_unit": 0.0, "dimensions_of_bonding": 3, "is_polar": true, "nearest_neighbours_Å": {"Mn–S": 2.35, "Ag–S": 2.41}, "neighbours": {"Ag": "4 S (1 at 2.41, 1 at 2.61 and 2 at 2.73 Å) and 1 Mn at 3.13 Å [AgS₄, with angles of 83, 84, 125 and 138°]", "Mn": "6 S at 2.35 to 2.54 Å and 1 Ag at 3.13 Å [MnS₆ octahedron, angles 86 to 96°]", "S1": "3 Mn (1 at 2.40 and 2 at 2.54 Å) and 3 Ag (1 at 2.61 and 2 at 2.73 Å)", "S2": "3 Mn (1 at 2.35 and 2 at 2.46 Å) and 1 Ag at 2.41 Å"}, "shortest_distances_of_other_pairs_Å": {"Ag–Ag": 3.53, "Mn–Mn": 3.53}, "lowest_mixture_of_other_formulas": [{"formula": "AgMn2S4", "space_group": "Fd-3m", "share_of_atoms": 0.583, "formation_energy_eV_per_atom": -0.697, "structure_is_by_analogy": true}, {"formula": "Ag2S", "space_group": "Cmcm", "share_of_atoms": 0.25, "formation_energy_eV_per_atom": -0.125, "structure_is_from": "the Materials Project"}, {"formula": "MnS", "space_group": "F-43m", "share_of_atoms": 0.167, "formation_energy_eV_per_atom": -1.12, "structure_is_from": "the Materials Project"}], "energy_above_that_mixture_meV_per_atom": 27}, "structure": {"cell": {"a": 6.029, "b": 3.654, "c": 6.993, "beta": 103.81}, "sites": [["Ag", "2a", 0, 0, 0], ["Mn", "2a", 0.1293, 0, 0.4605], ["S", "2a", 0.3946, 0, 0.2536], ["S", "2a", 0.8531, 0, 0.6477]], "relaxed_in": "r²SCAN", "before_relaxation": {"source": "a calculated one from the Alexandria database", "space_group": "R3m", "cell": {"a": 3.372, "c": 21.079}, "sites": [["Ag", "3a", 0, 0, 0], ["Mn", "3a", 0, 0, 0.1561], ["S", "3a", 0, 0, 0.426], ["S", "3a", 0, 0, 0.8838]]}}, "notes_on_the_results": {"notes": ["The crystal's relaxation began in space group R3m with 4 atoms in the primitive cell, and didn't keep that symmetry.", "Through its 4 S, Ag shares a face with 1 Mn, and corners with 6 Ag (Ag–S–Ag 83 to 84°) and 9 Mn. Through its 6 S, Mn shares a face with 1 Ag, edges with 6 Mn, and corners with 9 Ag.", "The MnS in the mixture lies 45 meV per atom below its usual form, which is in space group Fm-3m (COD 9008675).", "Another structure of this formula, one from Alexandria in space group C2/m, lies 2 meV per atom above the crystal, which counts as a tie, and its volume is about 5% larger.", "Against the structure on which the magnetic orders were first compared, the lowest one's relaxation strains the crystal by up to 4.4% and shifts atoms by up to 0.12 Å.", "It has no gap, as the valence and conduction bands overlap, by at least 0.54 eV."]}, "run_times": {"relaxation_and_ground_state": ["The learned potential PET-OMat, first guess at the structure, which DFT may not use (4 atoms): 14 s on 4 vCPUs (AMD EPYC).", "r²SCAN single point, 6 runs (spin-polarised): from 8 s (4 atoms, 196 k-points) to 16 s (4 atoms, 1,600 k-points, light settings) on 4 vCPUs, summing to 70 s.", "r²SCAN single point, 8 runs (spin-polarised): from 10 s (8 atoms, 392 k-points, light settings) to 47 s (16 atoms, 200 k-points, light settings) on 16 vCPUs, summing to 2.8 min.", "r²SCAN relaxation, 5 runs (spin-polarised): from 10 s (4 atoms, 722 k-points, 7 steps) to 23 s (8 atoms, 270 k-points, 9 steps) on 16 vCPUs, summing to 86 s.", "r²SCAN relaxation (4 atoms, 578 k-points, spin-polarised, 2 steps): 24 s on 4 vCPUs (Intel Xeon).", "r²SCAN single point with band energies, 3 runs (8 atoms, 1,600 k-points, spin-polarised): from 25 s (bands at 30 k-points) to 42 s (bands at 401 k-points) on 16 vCPUs, summing to 1.7 min.", "Together these used 1.7 vCPU-hours."]}}